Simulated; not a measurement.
{"formula": "MgCdO2", "space_group": "R3m", "property": "Pockels effect", "method": {"name": "r²SCAN perturbation theory for χ⁽²⁾, the Raman tensors, the Born charges and the vibrations at Γ, in a clamped cell at 0 K and at low optical frequency", "program": "The DFT code, with our own scripts for combining those by Veithen, Gonze and Ghosez's formula", "known_error": "In our tests on three crystals whose gaps in r²SCAN are under 1.5 eV, CdSe's r was 0.9 times the measured one, GaAs's 1.4 times, and CuCl's had the wrong sign."}, "notes": ["r is in Voigt's notation, with x along a and z along c. Symmetry gives the entries that aren't listed, and all change sign in the inverted crystal.", "Each largest value is over all polarisations of the light and directions of the field. The field's sense, which isn't given, is the one that makes r positive, and its parts' signs follow that.", "A field E changes the refractive index n by −n³rE/2.", "The remaining notes are on the crystal's structure and ground state.", "The gap of an oxide of Zn, Cd, In or tetravalent Sn in r²SCAN is often half the real one."], "caution": "The crystal's structure or ground state is in some doubt; see the notes after the results.", "values": {"largest_r_pm_per_V": 6.31, "largest_n3r_pm_per_V": 50.3, "largest_n3r_over_the_permittivity_along_the_field_pm_per_V": 6.42, "of_the_largest_r": {"light_polarised": "at θ = 62° from z and φ = −30° from x", "field": "at θ = 68° from z and φ = −30° from x", "electrons_part_pm_per_V": 6.65, "ions_part_pm_per_V": -0.34, "clamped_permittivity_along_the_field": 7.86, "vibrations_that_give_most": [{"frequency_cm-1": 88, "part_pm_per_V": -0.81, "kinetic_energy": "46% on Mg, 31% on O and 23% on Cd"}, {"frequency_cm-1": 378, "part_pm_per_V": 0.56, "kinetic_energy": "89% on O"}, {"frequency_cm-1": 468, "part_pm_per_V": -0.5, "kinetic_energy": "67% on O and 32% on Mg"}]}, "r_pm_per_V": {"r22": 3.74, "r51": 3.53, "r13": 2.83, "r33": 0.71}, "electrons_parts_pm_per_V": {"r22": 3.83, "r51": 3.45, "r13": 3.43, "r33": 2.78}, "ions_parts_pm_per_V": {"r22": -0.08, "r51": 0.08, "r13": -0.6, "r33": -2.07}, "refractive_indices_for_light_polarised": {"across c": 1.999, "along c": 1.994}}, "structure": {"cell": {"a": 3.37, "c": 17.02}, "sites": [["Mg", "3a", 0, 0, 0], ["Cd", "3a", 0, 0, 0.4965], ["O", "3a", 0, 0, 0.3676], ["O", "3a", 0, 0, 0.8858]], "relaxed_in": "r²SCAN", "starting_structure": "a calculated one from the Alexandria database"}, "ground_state": {"method": "r²SCAN", "program": "dft", "energy_above_hull_meV_per_atom": 153, "magnetic_order": "none"}, "notes_on_the_results": {"notes": ["The electrons' response keeps r²SCAN's own gap, which is about 1.2 eV on its k-mesh, though a mesh can miss the band edges. The cell is clamped, as above its acoustic resonances, so the part that a piezoelectric strain adds is left out.", "The product n³r is largest for about the same light and field as r.", "The ratio of n³r to the clamped permittivity along the field is largest for about the same light and field as r.", "The remaining notes are on the crystal's structure and ground state.", "Another structure of this formula, one from OQMD in space group R-3m, lies 95 meV per atom below the crystal."]}, "run_times": {"this_property": ["r²SCAN DFPT Raman tensors and χ⁽²⁾ with their ground state (4 atoms, 7×7×7 k-mesh, 13×13×13 k-mesh for the density and further k-points of its own for the field's response): 1.8 min on 16 vCPUs (AMD EPYC).", "r²SCAN DFPT Γ-point phonons, permittivity and Born charges with their ground state (4 atoms, 500 k-points, further k-points of its own for the field's response): 18 s on 16 vCPUs (Intel Xeon).", "Together these used 34 vCPU-minutes."]}}